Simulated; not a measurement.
{"formula": "Li4RuTcO6", "space_group": "C2", "property": "band gap", "method": {"name": "HSE06, without phonons or spin–orbit coupling", "program": "dft", "known_error": "In our one test on a magnet of a 4d or 5d metal HSE06's gap was about 2 eV wider than the measured one, and in 44 magnetic insulators of 3d metals it missed by 0.7 eV on average."}, "notes": ["Whether the gap is direct is judged in the zone of the magnetic cell, which is twice as large as the crystal's primitive cell and folds its bands.", "The remaining notes are on the crystal's structure and ground state.", "r²SCAN can choose the wrong magnetic order, or give one to a crystal that really has none."], "caution": "Some of these results are doubtful; see the notes after them.", "values": {"band_gap_eV": 2.13, "gap_type": "indirect, but nearly direct", "least_direct_gap_eV": 2.15}, "structure": {"cell": {"a": 5.156, "b": 8.41, "c": 5.201, "beta": 110.01}, "sites": [["Li", "2a", 0, 0, 0], ["Li", "2a", 0, 0.3312, 0], ["Li", "2a", 0, 0.6603, 0], ["Li", "2b", 0, 0.4973, 0.5], ["Ru", "2b", 0, 0.1505, 0.5], ["Tc", "2b", 0, 0.8448, 0.5], ["O", "4c", 0.2447, 0.6699, 0.7242], ["O", "4c", 0.25, 0.4959, 0.2389], ["O", "4c", 0.251, 0.3243, 0.7248]], "relaxed_in": "r²SCAN", "starting_structure": "a calculated one from the Open Quantum Materials Database"}, "ground_state": {"method": "r²SCAN", "program": "dft", "energy_above_hull_meV_per_atom": 6, "band_gap_eV": 0.6, "magnetic_order": "antiferromagnetic"}, "notes_on_the_results": {"notes": ["HSE06 can hold up moments and open a false gap in a compound of a 4d or 5d metal that is really a metal, as many ruthenates and molybdates are.", "The remaining notes are on the crystal's structure and ground state.", "In its magnetic order, a distortion strains the crystal by up to 0.3% and shifts atoms by up to 0.03 Å, which is averaged out in the structure that is given.", "The ground state leaves out spin–orbit coupling, which is strong on Ru, and can change or remove the moments, and with them the order and any gap."]}, "run_times": {"this_property": ["HSE06 single point with band energies (24 atoms, 32 k-points, bands at 4 k-points, spin-polarised): 2.7 min on 16 vCPUs (Intel Xeon)."]}}